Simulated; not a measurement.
{"material": "YNi on β-Ga₂O₃(100)", "family": "contacts to zinc oxide and gallium oxide", "design": {"semiconductor": "beta-Ga2O3", "face": "(100)", "contact": "YNi"}, "name": "YNi on β-Ga₂O₃(100)", "semiconductor": "beta-Ga2O3", "semiconductor_face": "(100)", "contact": "YNi", "contact_structure": "relaxed from COD 2106095", "contact_space_group": "Pnma", "spin": "none, so any magnetic order is left out", "terminating_element": null, "segregated_element": null, "method": "Periodic cells of alternating semiconductor and contact, each with two interfaces and its own orientation of the contact, which takes the strain. The learned potential PET-MAD chose each cell's endings and arrangement. The DFT code then relaxed all but the semiconductor's middle in r²SCAN (PAW, 480 eV). A barrier joins r²SCAN's Fermi level to the bulk's HSE06 band edges through the electrostatic potential in that middle. It and the interface energy are means of the cell's two interfaces. The interface energy is against the bulk semiconductor and the strained contact, whose strain energy is the learned potential's, at the chemical potentials given, which are in the middle of any range that is left free, and against the pure element for any added atoms. That with no reservoir has each cell at the potentials that favour it least, of those that the two crystals allow. A relaxation has settled once its forces are under 0.12 eV/Å and the next step promises under 0.03 eV, or once they are under 0.35 eV/Å and two steps have gained under 0.03 eV.", "check_against_measurements": {"summary": "This method failed its comparison with measurements on such contacts. Against published electron barriers of 28 contacts on ZnO and β-Ga₂O₃, it was 0.57 eV off (root mean square), and 0.28 eV too low on average. The difference between two contacts was 0.75 eV off, which is worse than the 0.25 eV of predicting none, as it makes barriers vary with the metal far more than measured ones do. Compounds and interface energies are unchecked. That comparison came before the search was made to favour stoichiometric faces, and a rerun of most of its cases was still worse than predicting none. The calculated gaps of ZnO and β-Ga₂O₃ are only 2.50 and 4.19 eV, against a measured 3.35 (as quoted in Allen's thesis, University of Canterbury, 2008) and 4.88 (as quoted by Mock et al., Physical Review B 96, 245205, 2017), so hole barriers are probably too low. So these values are this method's, and aren't known to be a real contact's.", "properties": {}}, "notes": ["every interface is clean and at 0 K; the search lets the outer 3 to 4 Å of each crystal mix, which for a reactive metal can take up most or all of the contact, as that may be only 11 Å thick", "the search is short and can miss the lowest arrangement, and the barriers have no image lowering or band bending", "the k-mesh is shifted to leave out the zone's centre, so states at a band's very edge aren't sampled; a negative barrier means that the Fermi level lies in the band, and its size is rough", "in choosing the cells, any more or less O than a stoichiometric face has was priced at whichever end of the semiconductor's range of chemical potentials favours it least"], "caution": "Some of these results are doubtful; see the notes after them.", "electron_barrier_eV": 0.12, "hole_barrier_eV": 4.06, "hse06_band_gap_eV": 4.19, "interface_energy_J_per_m2": -3.79, "interface_energy_with_no_reservoir_J_per_m2": -2.67, "values_are": "means over the cells", "cells_without_a_result": 0, "barrier_standard_error_eV": 0.38, "barrier_standard_error_is": "from the difference between a cell's two interfaces", "chemical_potentials_against_the_elements_eV": {"Ga": -2.61, "O": -1.74, "Y": -0.39, "Ni": -0.39}, "cells": [{"contact_face": "(100)", "contact_strains_percent": [5.8, -0.5], "area_angstrom2": 70.6, "formula": "Ga73Ni26O114Y31", "electron_barrier_eV": 0.12, "hole_barrier_eV": 4.06, "interface_energy_J_per_m2": -3.79, "rough_electron_barriers_at_the_semiconductors_upper_and_lower_faces_from_the_field_in_its_middle_eV": [0.5, -0.26], "k_mesh": [6, 2, 1], "largest_force_eV_per_angstrom": 0.102, "relaxation_settled": true, "thickest_mixed_layer_angstrom": 3.7, "contact_atoms": 57, "contact_atoms_over_3.6_angstrom_from_the_semiconductors": 24, "structure_from_the_learned_potential": {"lattice_angstrom": [[0.0, 5.808, 0.0], [-12.153, 0.0, 0.0], [3.133, -0.146, 45.033]], "species": ["Ni", "Ni", "Ni", "Ni", "Ni", "Y", "Ga", "Ga", "Y", "O", "Y", "O", "Ga", "O", "O", "Y", "Ga", "O", "Y", "O", "O", "Ga", "O", "O", "Y", "O", "O", "O", "O", "O", "O", "O", "Ga", "Ga", "Ga", "Ga", "O", "Ga", "Ga", "Ga", "Ga", "O", "O", "O", "O", "O", "O", "O", "O", "Ga", "Ga", "Ga", "Ga", "Ga", "Ga", "Ga", "Ga", "O", "O", "O", "O", "O", "O", "O", "O", "O", "O", "O", "O", "O", "O", "O", "O", "Ga", "Ga", "Ga", "Ga", "Ga", "Ga", "Ga", "Ga", "O", "O", "O", "O", "O", "O", "O", "O", "Ga", "Ga", "Ga", "Ga", "Ga", "Ga", "Ga", "Ga", "O", "O", "O", "O", "O", "O", "O", "O", "O", "O", "O", "O", "O", "O", "O", "O", "Ga", "Ga", "Ga", "Ga", "Ga", "Ga", "Ga", "Ga", "O", "O", "O", "O", "O", "O", "O", "O", "Ga", "Ga", "Ga", "Ga", "Ga", "Ga", "Ga", "Ga", "O", "O", "O", "O", "O", "O", "O", "O", "O", "O", "O", "O", "O", "Ga", "O", "Ga", "O", "O", "Ga", "Ga", "Ga", "Ga", "Ga", "Ga", "O", "O", "O", "O", "O", "O", "O", "O", "Ga", "Ga", "Ga", "Ga", "Ga", "O", "Ga", "O", "O", "O", "O", "Ga", "O", "Ga", "O", "O", "O", "O", "Ga", "O", "Y", "Y", "Y", "O", "O", "O", "O", "O", "Ga", "Y", "Y", "O", "Y", "Ga", "Ni", "Y", "Ga", "Ni", "Ni", "Ni", "Ni", "Ni", "Y", "Y", "Y", "Y", "Y", "Y", "Ni", "Ni", "Ni", "Ni", "Ni", "Ni", "Y", "Y", "Y", "Y", "Y", "Y", "Ni", "Ni", "Ni", "Ni", "Ni", "Ni", "Y", "Y", "Y", "Y", "Y", "Y", "Ni", "Ni", "Ni"], "cartesian_positions_angstrom": [[-9.675, 0.892, -17.08], [-10.031, 3.408, -16.892], [-5.531, 3.541, -16.818], [-0.641, 3.732, -16.34], [-2.976, 3.379, -16.277], [-6.21, 0.775, -15.925], [-7.793, 3.811, -15.993], [-11.082, 5.292, -15.797], [-2.314, 0.393, -15.647], [-4.617, 0.497, -14.448], [-10.869, 2.298, -14.376], [-0.807, 1.294, -14.338], [-1.601, 3.07, -14.249], [-7.518, 0.709, -14.112], [-10.64, 0.095, -13.885], [-4.485, 4.078, -13.946], [-7.553, 2.552, -13.901], [-2.617, 5.432, -13.279], [-8.782, 5.234, -12.966], [-9.17, 2.983, -12.953], [-0.121, 3.398, -12.963], [-3.791, 1.009, -12.864], [-6.058, 2.971, -12.892], [-3.017, 2.706, -12.892], [-0.441, 5.609, -12.696], [-7.692, 4.329, -11.074], [-10.634, 4.437, -11.112], [-4.539, 1.33, -11.186], [-10.703, 1.594, -11.115], [-1.415, 1.523, -11.071], [-4.513, 4.132, -11.073], [-7.681, 1.546, -11.075], [-6.132, 2.881, -11.006], [-12.122, 2.966, -10.94], [-9.155, 2.849, -10.939], [-2.905, 3.026, -10.915], [-1.453, 4.343, -10.895], [-4.568, 5.665, -10.027], [-7.6, 0.038, -9.964], [-10.631, 0.088, -9.946], [-1.533, 0.108, -9.83], [-6.077, 2.85, -9.072], [-6.063, 0.014, -9.018], [-9.141, 2.918, -9.008], [-3.012, 2.84, -9.013], [-9.117, 0.1, -8.963], [-12.129, 2.917, -8.983], [-3.1, 0.037, -8.967], [-12.125, 0.098, -8.924], [-7.595, 2.898, -7.953], [-4.562, 2.872, -7.954], [-1.498, 2.917, -7.897], [-10.629, 2.923, -7.879], [-6.075, 5.718, -7.041], [-9.104, 5.735, -7.019], [-3.064, 5.719, -7.016], [-12.143, 5.739, -6.996], [-4.568, 4.481, -7.074], [-7.589, 4.508, -7.08], [-1.524, 4.535, -7.054], [-10.624, 4.527, -7.006], [-7.581, 1.339, -6.941], [-1.527, 1.341, -6.919], [-4.568, 1.326, -6.927], [-10.625, 1.35, -6.894], [-3.047, 0.144, -5.08], [-0.007, 0.151, -5.066], [-9.099, 0.148, -5.077], [-6.075, 0.14, -5.09], [-3.038, 2.77, -4.931], [0.0, 2.77, -4.931], [-9.115, 2.77, -4.931], [-6.076, 2.77, -4.931], [-1.519, 1.561, -4.864], [-10.634, 1.561, -4.864], [-7.596, 1.561, -4.864], [-4.557, 1.561, -4.864], [-3.038, 4.38, -4.054], [0.0, 4.38, -4.054], [-9.115, 4.38, -4.054], [-6.076, 4.38, -4.054], [-1.519, 4.423, -3.02], [-10.634, 4.423, -3.02], [-7.596, 4.423, -3.02], [-4.557, 4.423, -3.02], [-1.519, 1.426, -2.931], [-10.634, 1.426, -2.931], [-7.596, 1.426, -2.931], [-4.557, 1.426, -2.931], [0.0, 1.469, -1.897], [-9.115, 1.469, -1.897], [-6.076, 1.469, -1.897], [-3.038, 1.469, -1.897], [-1.519, 4.288, -1.087], [-10.634, 4.288, -1.087], [-7.596, 4.288, -1.087], [-4.557, 4.288, -1.087], [0.0, 3.079, -1.02], [-9.115, 3.079, -1.02], [-6.076, 3.079, -1.02], [-3.038, 3.079, -1.02], [0.0, 5.69, -0.913], [-9.115, 5.69, -0.913], [-6.076, 5.69, -0.913], [-3.038, 5.69, -0.913], [-1.519, 4.504, 0.913], [-10.634, 4.504, 0.913], [-7.596, 4.504, 0.913], [-4.557, 4.504, 0.913], [-1.519, 1.308, 1.02], [-10.634, 1.308, 1.02], [-7.596, 1.308, 1.02], [-4.557, 1.308, 1.02], [0.0, 0.099, 1.087], [-9.115, 0.099, 1.087], [-6.076, 0.099, 1.087], [-3.038, 0.099, 1.087], [-1.519, 2.918, 1.897], [-10.634, 2.918, 1.897], [-7.596, 2.918, 1.897], [-4.557, 2.918, 1.897], [0.0, 2.961, 2.931], [-9.115, 2.961, 2.931], [-6.076, 2.961, 2.931], [-3.038, 2.961, 2.931], [0.0, 5.772, 3.02], [-9.115, 5.772, 3.02], [-6.076, 5.772, 3.02], [-3.038, 5.772, 3.02], [-10.634, 0.006, 4.054], [-7.596, 0.006, 4.054], [-4.557, 0.006, 4.054], [-1.519, 0.006, 4.054], [0.0, 2.826, 4.864], [-9.115, 2.826, 4.864], [-6.076, 2.826, 4.864], [-3.038, 2.826, 4.864], [-10.634, 1.616, 4.931], [-7.596, 1.616, 4.931], [-4.557, 1.616, 4.931], [-1.519, 1.616, 4.931], [-10.604, 4.238, 5.071], [-7.583, 4.245, 5.092], [-4.574, 4.239, 5.082], [-1.543, 4.235, 5.07], [-12.143, 3.062, 6.873], [-9.105, 3.058, 6.935], [-3.062, 3.038, 6.928], [-6.072, 3.03, 6.953], [-12.141, 5.661, 6.941], [-1.51, 4.458, 7.009], [-3.07, 5.629, 7.081], [-7.594, 4.47, 7.033], [-9.1, 5.691, 7.1], [-6.077, 5.688, 7.103], [-4.59, 4.438, 7.03], [-10.621, 4.466, 7.024], [-12.112, 1.462, 7.777], [-3.102, 1.46, 7.877], [-9.066, 1.504, 7.959], [-6.077, 1.48, 8.001], [-1.498, 1.436, 8.82], [-10.658, 1.516, 8.937], [-1.453, 4.311, 8.961], [-7.607, 4.346, 8.986], [-10.69, 4.361, 8.997], [-4.584, 4.277, 9.014], [-7.577, 1.588, 9.106], [-4.55, 1.471, 9.097], [-3.004, 4.341, 9.875], [-9.139, 4.491, 9.934], [-6.108, 4.309, 9.989], [-0.004, 4.259, 10.068], [-1.474, 1.382, 10.662], [-9.119, 0.241, 10.889], [-10.637, 1.408, 10.846], [-2.92, 2.747, 10.918], [-2.902, 0.027, 11.006], [-0.044, 2.664, 11.03], [-6.032, 0.096, 11.055], [-4.444, 1.234, 11.064], [-0.033, 0.049, 11.133], [-7.6, 1.528, 11.111], [-9.292, 3.025, 11.135], [-6.314, 3.05, 11.341], [-10.432, 1.484, 12.872], [-4.302, 1.467, 12.959], [-9.918, 3.285, 12.916], [-7.646, 1.002, 13.007], [-6.593, 4.864, 13.038], [-3.08, 3.32, 13.031], [-12.173, 0.232, 13.545], [-1.561, 1.835, 13.74], [-8.394, 3.862, 13.81], [-1.797, 4.778, 14.051], [-4.694, 4.452, 14.077], [-11.133, 4.09, 14.037], [-9.0, 0.925, 14.315], [-3.298, 0.545, 14.717], [-0.758, 3.195, 15.356], [-2.994, 2.602, 15.908], [-9.184, 3.81, 15.861], [-6.615, 0.787, 15.951], [-10.824, 1.055, 15.993], [-4.952, 3.567, 16.079], [-0.647, 0.234, 16.835], [-8.77, 0.577, 16.812], [-4.818, 0.324, 17.32], [-2.722, 5.107, 17.531], [-6.966, 4.832, 17.636], [-10.819, 5.033, 17.667], [-10.871, 2.07, 18.569], [-2.772, 1.997, 18.233], [-6.946, 2.015, 18.646], [-8.871, 4.942, 19.54], [-0.793, 4.855, 19.538], [-4.828, 4.819, 19.605], [-8.914, 2.13, 20.633], [-0.789, 2.09, 20.509], [-4.765, 2.038, 20.472], [-10.92, 3.543, 21.029], [-2.763, 3.423, 20.962], [-6.882, 3.535, 21.081], [-10.943, 0.733, 22.059], [-2.756, 0.698, 22.018], [-6.862, 0.726, 22.052], [-8.955, 3.616, 23.054], [-0.719, 3.596, 23.035], [-4.808, 3.578, 22.966], [-8.943, 0.639, 24.05], [-0.718, 0.622, 24.074], [-4.805, 0.604, 23.945], [-10.897, 5.068, 24.565], [-2.768, 4.992, 24.415], [-6.868, 4.972, 24.415], [-10.858, 1.951, 25.881], [-2.791, 1.945, 25.489], [-6.883, 1.929, 25.5], [-8.764, 4.886, 26.488], [-0.841, 4.813, 26.476], [-4.847, 4.879, 26.386], [-8.694, 1.665, 27.706], [-0.928, 1.716, 27.425], [-4.752, 2.06, 27.304]]}, "structure_relaxed_in_r2scan": {"lattice_angstrom": [[0.0, 5.808, 0.0], [-12.153, 0.0, 0.0], [3.294, -0.214, 45.22]], "species": ["Ni", "Ni", "Ni", "Ni", "Ni", "Y", "Ga", "Ga", "Y", "O", "Y", "O", "Ga", "O", "O", "Y", "Ga", "O", "Y", "O", "O", "Ga", "O", "O", "Y", "O", "O", "O", "O", "O", "O", "O", "Ga", "Ga", "Ga", "Ga", "O", "Ga", "Ga", "Ga", "Ga", "O", "O", "O", "O", "O", "O", "O", "O", "Ga", "Ga", "Ga", "Ga", "Ga", "Ga", "Ga", "Ga", "O", "O", "O", "O", "O", "O", "O", "O", "O", "O", "O", "O", "O", "O", "O", "O", "Ga", "Ga", "Ga", "Ga", "Ga", "Ga", "Ga", "Ga", "O", "O", "O", "O", "O", "O", "O", "O", "Ga", "Ga", "Ga", "Ga", "Ga", "Ga", "Ga", "Ga", "O", "O", "O", "O", "O", "O", "O", "O", "O", "O", "O", "O", "O", "O", "O", "O", "Ga", "Ga", "Ga", "Ga", "Ga", "Ga", "Ga", "Ga", "O", "O", "O", "O", "O", "O", "O", "O", "Ga", "Ga", "Ga", "Ga", "Ga", "Ga", "Ga", "Ga", "O", "O", "O", "O", "O", "O", "O", "O", "O", "O", "O", "O", "O", "Ga", "O", "Ga", "O", "O", "Ga", "Ga", "Ga", "Ga", "Ga", "Ga", "O", "O", "O", "O", "O", "O", "O", "O", "Ga", "Ga", "Ga", "Ga", "Ga", "O", "Ga", "O", "O", "O", "O", "Ga", "O", "Ga", "O", "O", "O", "O", "Ga", "O", "Y", "Y", "Y", "O", "O", "O", "O", "O", "Ga", "Y", "Y", "O", "Y", "Ga", "Ni", "Y", "Ga", "Ni", "Ni", "Ni", "Ni", "Ni", "Y", "Y", "Y", "Y", "Y", "Y", "Ni", "Ni", "Ni", "Ni", "Ni", "Ni", "Y", "Y", "Y", "Y", "Y", "Y", "Ni", "Ni", "Ni", "Ni", "Ni", "Ni", "Y", "Y", "Y", "Y", "Y", "Y", "Ni", "Ni", "Ni"], "cartesian_positions_angstrom": [[-9.948, 0.976, -17.084], [-10.086, 3.4, -16.87], [-5.593, 3.584, -16.793], [-0.753, 3.818, -16.243], [-3.043, 3.443, -16.259], [-6.257, 0.74, -15.934], [-7.822, 3.746, -15.954], [-11.094, 5.243, -15.776], [-2.335, 0.445, -15.752], [-4.601, 0.55, -14.491], [-10.903, 2.256, -14.375], [-0.891, 1.272, -14.31], [-1.649, 3.038, -14.244], [-7.41, 0.646, -14.007], [-10.664, 0.103, -13.815], [-4.487, 4.121, -13.987], [-7.522, 2.494, -13.878], [-2.742, 5.416, -13.098], [-8.777, 5.145, -13.08], [-9.166, 2.904, -12.918], [-0.122, 3.329, -12.887], [-3.868, 1.048, -12.867], [-6.048, 3.025, -12.856], [-3.054, 2.714, -12.83], [-0.541, 5.526, -12.776], [-7.723, 4.358, -11.06], [-10.624, 4.384, -11.03], [-4.612, 1.314, -11.155], [-10.675, 1.609, -10.996], [-1.415, 1.556, -11.001], [-4.522, 4.092, -10.939], [-7.644, 1.613, -10.966], [-6.099, 2.854, -10.988], [-12.101, 2.953, -10.937], [-9.147, 2.872, -10.927], [-2.885, 3.05, -10.91], [-1.438, 4.345, -10.841], [-4.583, 5.668, -9.998], [-7.609, 0.05, -9.972], [-10.63, 0.07, -9.934], [-1.533, 0.118, -9.83], [-6.073, 2.858, -9.005], [-6.083, 0.006, -8.974], [-9.126, 2.934, -8.951], [-3.003, 2.847, -8.97], [-9.114, 0.091, -8.926], [-12.127, 2.927, -8.933], [-3.098, 0.043, -8.938], [-12.131, 0.09, -8.891], [-7.588, 2.906, -7.928], [-4.552, 2.886, -7.942], [-1.494, 2.924, -7.887], [-10.622, 2.926, -7.871], [-6.078, 5.717, -7.035], [-9.103, 5.728, -7.014], [-3.06, 5.722, -7.012], [-12.142, 5.732, -6.992], [-4.563, 4.486, -7.017], [-7.588, 4.502, -7.0], [-1.527, 4.528, -6.99], [-10.624, 4.521, -6.949], [-7.583, 1.339, -6.891], [-1.526, 1.343, -6.879], [-4.564, 1.331, -6.89], [-10.625, 1.348, -6.859], [-3.045, 0.153, -5.047], [-0.006, 0.159, -5.034], [-9.102, 0.157, -5.041], [-6.07, 0.15, -5.053], [-3.038, 2.77, -4.931], [0.0, 2.77, -4.931], [-9.115, 2.77, -4.931], [-6.076, 2.77, -4.931], [-1.519, 1.561, -4.864], [-10.634, 1.561, -4.864], [-7.596, 1.561, -4.864], [-4.557, 1.561, -4.864], [-3.038, 4.38, -4.054], [0.0, 4.38, -4.054], [-9.115, 4.38, -4.054], [-6.076, 4.38, -4.054], [-1.519, 4.423, -3.02], [-10.634, 4.423, -3.02], [-7.596, 4.423, -3.02], [-4.557, 4.423, -3.02], [-1.519, 1.426, -2.931], [-10.634, 1.426, -2.931], [-7.596, 1.426, -2.931], [-4.557, 1.426, -2.931], [0.0, 1.469, -1.897], [-9.115, 1.469, -1.897], [-6.076, 1.469, -1.897], [-3.038, 1.469, -1.897], [-1.519, 4.288, -1.087], [-10.634, 4.288, -1.087], [-7.596, 4.288, -1.087], [-4.557, 4.288, -1.087], [0.0, 3.079, -1.02], [-9.115, 3.079, -1.02], [-6.076, 3.079, -1.02], [-3.038, 3.079, -1.02], [0.0, 5.69, -0.913], [-9.115, 5.69, -0.913], [-6.076, 5.69, -0.913], [-3.038, 5.69, -0.913], [-1.519, 4.504, 0.913], [-10.634, 4.504, 0.913], [-7.596, 4.504, 0.913], [-4.557, 4.504, 0.913], [-1.519, 1.308, 1.02], [-10.634, 1.308, 1.02], [-7.596, 1.308, 1.02], [-4.557, 1.308, 1.02], [0.0, 0.099, 1.087], [-9.115, 0.099, 1.087], [-6.076, 0.099, 1.087], [-3.038, 0.099, 1.087], [-1.519, 2.918, 1.897], [-10.634, 2.918, 1.897], [-7.596, 2.918, 1.897], [-4.557, 2.918, 1.897], [0.0, 2.961, 2.931], [-9.115, 2.961, 2.931], [-6.076, 2.961, 2.931], [-3.038, 2.961, 2.931], [0.0, 5.772, 3.02], [-9.115, 5.772, 3.02], [-6.076, 5.772, 3.02], [-3.038, 5.772, 3.02], [-10.634, 0.006, 4.054], [-7.596, 0.006, 4.054], [-4.557, 0.006, 4.054], [-1.519, 0.006, 4.054], [0.0, 2.826, 4.864], [-9.115, 2.826, 4.864], [-6.076, 2.826, 4.864], [-3.038, 2.826, 4.864], [-10.634, 1.616, 4.931], [-7.596, 1.616, 4.931], [-4.557, 1.616, 4.931], [-1.519, 1.616, 4.931], [-10.614, 4.226, 5.027], [-7.598, 4.228, 5.039], [-4.567, 4.22, 5.014], [-1.524, 4.223, 5.018], [-12.145, 3.066, 6.84], [-9.117, 3.047, 6.889], [-3.051, 3.048, 6.848], [-6.067, 3.032, 6.873], [-12.136, 5.673, 6.893], [-1.504, 4.47, 6.997], [-3.051, 5.65, 6.926], [-7.598, 4.461, 7.037], [-9.111, 5.684, 7.009], [-6.075, 5.671, 6.95], [-4.573, 4.447, 6.998], [-10.621, 4.463, 7.039], [-12.108, 1.463, 7.786], [-3.106, 1.452, 7.804], [-9.108, 1.478, 7.947], [-6.073, 1.446, 7.9], [-1.526, 1.47, 8.745], [-10.674, 1.512, 8.921], [-1.482, 4.356, 8.917], [-7.573, 4.344, 8.954], [-10.673, 4.388, 8.976], [-4.539, 4.303, 8.922], [-7.567, 1.5, 8.952], [-4.551, 1.428, 8.947], [-3.011, 4.425, 9.894], [-9.114, 4.481, 9.971], [-6.051, 4.213, 9.95], [-0.01, 4.331, 10.03], [-1.526, 1.468, 10.591], [-9.128, 0.268, 10.828], [-10.566, 1.608, 10.947], [-2.956, 2.845, 10.926], [-2.978, 0.183, 10.899], [-0.084, 2.705, 10.919], [-5.998, -0.1, 11.061], [-4.618, 1.284, 11.01], [-0.155, 0.088, 11.071], [-7.69, 1.612, 10.952], [-9.122, 2.904, 10.902], [-6.022, 2.675, 10.976], [-10.556, 1.532, 12.871], [-4.447, 1.338, 12.996], [-9.042, 2.223, 13.79], [-7.665, 1.382, 12.86], [-6.624, 5.347, 13.213], [-3.255, 3.219, 13.075], [-12.297, 0.276, 13.36], [-1.673, 1.824, 13.796], [-8.314, 4.039, 13.666], [-1.95, 4.749, 13.972], [-4.798, 4.409, 14.114], [-11.426, 4.398, 14.374], [-8.365, 2.523, 16.678], [-3.365, 0.445, 14.744], [-0.865, 3.304, 15.324], [-3.218, 2.497, 15.925], [-9.562, 4.812, 15.247], [-6.713, 0.468, 16.203], [-10.467, 1.551, 16.05], [-5.212, 3.382, 15.999], [-0.386, 0.462, 16.806], [-8.8, 0.343, 17.547], [-4.764, -0.019, 17.396], [-2.474, 5.147, 17.45], [-7.096, 4.409, 17.771], [-10.818, 5.032, 17.838], [-10.801, 2.086, 18.719], [-2.846, 1.963, 18.14], [-6.74, 1.773, 18.934], [-8.856, 4.776, 19.863], [-0.807, 4.881, 19.577], [-4.772, 4.712, 19.71], [-8.887, 2.005, 20.839], [-0.811, 2.073, 20.6], [-4.706, 1.988, 20.715], [-10.977, 3.427, 21.204], [-2.734, 3.343, 21.044], [-6.797, 3.381, 21.297], [-10.978, 0.661, 22.203], [-2.735, 0.628, 22.191], [-6.792, 0.627, 22.273], [-8.949, 3.529, 23.199], [-0.767, 3.536, 23.17], [-4.743, 3.527, 23.17], [-8.926, 0.516, 24.208], [-0.733, 0.521, 24.242], [-4.775, 0.491, 24.222], [-10.89, 4.986, 24.713], [-2.765, 4.971, 24.66], [-6.862, 4.961, 24.628], [-10.837, 1.91, 25.923], [-2.757, 1.909, 25.725], [-6.885, 1.924, 25.649], [-8.775, 4.872, 26.698], [-0.784, 4.785, 26.646], [-4.89, 4.848, 26.654], [-8.741, 1.773, 27.79], [-0.817, 1.722, 27.602], [-4.752, 1.933, 27.511]]}}], "notes_on_the_results": {"notes": ["in cell 1 one or more of the contact's atoms have at least four O neighbours, as in their oxide, which the mixed layer's thickness can miss; the barrier is that of this reacted interface", "at electron barriers under 0.31 eV the Fermi level is inside r²SCAN's own conduction band, whose electrons may hold the barrier up", "in its cell the two crystals have mixed, so the interface isn't abrupt: the barrier there is that of the mixed layer found, and not of the contact's own crystal and face, and the interface energy includes the heat of that reaction, as far as this thin cell and short search let it go", "the search could add or remove atoms at the chemical potentials given, as if from a reservoir, and the interface energy includes what that gained; had the two crystals been their only source, with pure elements left over, the same cells would give −2.67 J/m², or less if those elements reacted in turn", "the valence edge is the highest level on the k-mesh, without spin–orbit coupling, so the gap and the hole barrier may be a little over this method's converged values"]}, "run_times": ["structure search with the learned potential PET-MAD (244 atoms): 1,355 s on 16 vCPUs (AMD EPYC).", "r²SCAN relaxation (244 atoms): 1,272 s on 16 vCPUs (Intel Xeon).", "r²SCAN single point (244 atoms): 571 s on 60 vCPUs (AMD EPYC)."]}